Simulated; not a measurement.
{"formula": "Mg14NiMnO16", "space_group": "P4/mmm", "property": "magnetic ordering temperature, exchange couplings and magnons", "method": {"name": "r²SCAN linear response, with a classical Monte Carlo", "program": "The DFT code and UppASD 6.0.2", "known_error": "On insulators it came within a fifth of the measured ordering temperature for 10 of 16 in our first test, but within a quarter for only 3 of 11 in a second, where it gave 0.5 to 5 times the measured one."}, "notes": ["The spins are turned slightly, with all the electrons free to relax, and the energy is mapped on E = −Σ J e·e over pairs of unit vectors, so a positive J favours parallel spins.", "The magnons are from linear spin-wave theory without anisotropy.", "The response is on a k-mesh of 32 points, with 652 empty bands and a smearing of 0.05 eV.", "The response leaves out the U with which the crystal was relaxed.", "The Curie–Weiss temperature is much rougher than an ordering temperature, and can have the wrong sign where couplings compete.", "A coupling's neighbours are the number of such pairs that an atom of its first site has, on average.", "For Cr, Mn, Fe and Ni, r²SCAN's couplings are about 1.1 to 1.7 times too strong (judging by Alaei et al., arXiv:2504.15764). Classical spins order too low, which partly hides that in the temperature.", "The remaining notes are on the crystal's structure and ground state.", "In our tests on oxides, the gap in r²SCAN with a U missed measured ones by 0.5 eV on average, and was about as often too wide as too narrow.", "r²SCAN+U can choose the wrong magnetic order, or give one to a crystal that really has none."], "caution": "The crystal's structure or ground state is in some doubt; see the notes after the results.", "values": {"neel_temperature_K": 67, "mean_field_temperature_K": 239, "curie_weiss_temperature_K": -171, "model_keeps_the_order": true, "magnon_bandwidth_meV": 69, "fastest_magnon_speed_km_per_s": 16, "slowest_magnon_speed_km_per_s": 4.0, "mean_spins_with_what_they_induce_μB": {"Ni": 1.92, "Mn": 4.95}, "chief_couplings": [{"pair": "Ni–Ni", "distance_Å": 4.22, "neighbours": 2, "spins": "opposed", "J_meV": -29.7}, {"pair": "Mn–Mn", "distance_Å": 4.22, "neighbours": 2, "spins": "opposed", "J_meV": -20.0}, {"pair": "Ni–Mn", "distance_Å": 5.97, "neighbours": 4, "spins": "opposed", "J_meV": -0.8}]}, "structure": {"cell": {"a": 8.443, "c": 4.223}, "sites": [["Mg", "2e", 0, 0.5, 0.5], ["Mg", "4k", 0.2483, 0.2483, 0.5], ["Mg", "4l", 0.2487, 0, 0], ["Mg", "4n", 0.2476, 0.5, 0], ["Ni", "1b", 0, 0, 0.5], ["Mn", "1d", 0.5, 0.5, 0.5], ["O", "1a", 0, 0, 0], ["O", "1c", 0.5, 0.5, 0], ["O", "2f", 0, 0.5, 0], ["O", "4j", 0.2499, 0.2499, 0], ["O", "4m", 0.2499, 0, 0.5], ["O", "4o", 0.2423, 0.5, 0.5]], "relaxed_in": "r²SCAN+U (U = 2.4 eV on Ni and 1.7 eV on Mn)", "starting_structure": "a calculated one from the Materials Project"}, "ground_state": {"method": "r²SCAN+U", "program": "dft", "energy_above_hull_meV_per_atom": 9, "magnetic_order": "antiferromagnetic"}, "notes_on_the_results": {"notes": ["In this calculation it is an insulator.", "All of one atom's couplings add up to: Ni +64.4, Mn +43.4 meV. In such a sum each counts as positive where it favours this order. The model fades them out between 7 and 14 Å, and each sum is of the faded ones, though the chief couplings are given whole. In the model, parallel spins lie 53 meV per spin above this order, with the structure held.", "In the model this order is stable against every small turn, so no spiral, canting or other order lies lower.", "With the same couplings, quantum spins that all had one S would have mean-field and Curie–Weiss temperatures (S + 1)/S times as large as these classical ones. But the model's moments differ in size, and if the real spins do too, no such factor holds.", "The remaining notes are on the crystal's structure and ground state.", "The lowest calculated mixture of competing phases rests on the fitted energy of Ni, with which that metal's compounds are usually off by 0.1 eV for each of its atoms, and seldom by over 0.3. Alloys and other metal-rich compounds of Ni are left out in r²SCAN+U, and one of them might lower the mixture."]}, "run_times": {"this_property": ["r²SCAN single point (64 atoms, 36 k-points, spin-polarised, light settings): 13 s on 16 vCPUs (AMD EPYC).", "r²SCAN single point with exchange couplings (64 atoms, 32 k-points, spin-polarised): 13 min on 16 vCPUs (AMD EPYC).", "UppASD, classical Heisenberg Monte Carlo temperature scan with the model's ground state and spin waves (4 spins and 132 couplings per cell, supercells of some thousands of spins): 24 s on 16 vCPUs (AMD EPYC).", "Together these used 3.6 vCPU-hours."]}}